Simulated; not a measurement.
{"material": "amorphous SiO₂/largely crystalline HfO₂ with an oxide layer of 75% Sn and 25% Ce", "family": "dipole layers between amorphous silica and largely crystalline hafnia", "design": {"dopant": "Sn", "codopant": "Ce", "share": 25}, "added_cations_1e14_per_cm2": {"Ce": 1.81, "Sn": 5.44}, "method": "Learned potentials made this structure. NEP89 quenched the two films, and PET-MAD relaxed them, and then, with every mass set to 25 u, melted the middle of the stack at 5000 K, held it at 3200 K for 4.5 ps, cooled it to 1400 K in 9 ps and then to 100 K, and relaxed it. r²SCAN at 500 eV (PAW, Γ point, dipole correction) then relaxed it for up to 12 steps, towards 0.12 eV/Å. Atoms tagged 0 stayed where the potentials put them, and those tagged 2 moved as one body. The undoped stacks' and crystalline oxides' values were calculated beforehand in the DFT code, with the same PAW files. A threshold shift is the vacuum step of a blank, which is the same stack with a layer of HfO₂, less this stack's.", "check_against_measurements": "This method missed its check: for six elements, differences between mean shifts were 0.32 V off, where 0.25 was allowed and predicting no change gives 0.44. That supports a large change's direction, and not its size. The other quantities are unchecked. No measured shift was compared for Ce. No measured shift was compared for Sn.", "limits": "There is no silicon channel, gate metal or fixed charge, and the layer was put at the interface by hand. The potentials have no explicit long-range electrostatics. PET-MAD's energies favour large dipoles more than r²SCAN's do, so it probably exaggerates differences between layers. The slab's free faces can set its gap. The melt's height is fixed by an assumed volume for each oxide, which the added thickness mostly repeats.", "note": "This is one small glass. Its step scatters from glass to glass by 0.6 to 1.2 V, depending on the layer, so only the mean of many is a prediction. A state's shares are as the DFT code divides it among the atoms, and another division would give other shares.", "zero_of_the_shifts": "The blank only adds HfO₂ to HfO₂, which should shift nothing, yet its vacuum step lies 0.26 ± 0.05 V from that of the stack with no layer, for an unknown cause. So the zero of these shifts is unsure by about that much, and those from the blank were mostly more negative than the measured ones. This layer's mean shift is negative from the blank and positive from the stack with no layer, so the calculation doesn't show which way it moves a threshold.", "threshold_shift_of_all_cells_V": {"mean": -0.17, "standard_error": 0.061, "cells": 120, "mean_from_the_stack_with_no_layer": 0.108}, "left_out_of_the_mean_because": "the gap was under 0.2 eV", "r2SCAN": {"vacuum_step_hafnia_less_silica_eV": 1.506, "slab_gap_eV": 0.033, "highest_filled_state_shares": {"O": 0.95, "Si": 0.0, "Hf": 0.04, "Sn": 0.01, "Ce": 0.0}, "lowest_empty_state_shares": {"O": 0.03, "Si": 0.0, "Hf": 0.0, "Sn": 0.0, "Ce": 0.97}, "threshold_shift_V": -3.196, "largest_force_left_eV_per_angstrom": 0.082, "dopants": {"Ce": {"effective_coordination_number": 3.46, "oxygen_bond_angstrom": 2.029, "share_of_its_oxygens_on_Si": 0.14, "share_of_its_oxygens_on_Hf": 0.57}, "Sn": {"effective_coordination_number": 4.95, "oxygen_bond_angstrom": 2.029, "share_of_its_oxygens_on_Si": 0.28, "share_of_its_oxygens_on_Hf": 0.52}}, "Si_O_Si_bridges": 44, "oxygens_on_one_Si": 8, "O_O_bonds": 0}, "structure_from_the_learned_potentials": {"cell_angstrom": [10.5, 10.5, 29.0], "elements": "O O O O O O O O O Si O O Si Si O Si Si Si O O O O O O O Si O O O O O Si O O O O O O O O O O Si Si Si O Si O O O Si O O O Si Si O O Si Si Si O Si O Si Si O O Si O Si Si O Hf O O O O O O O Hf Hf O O O Hf Hf O Hf O O O Hf Hf O Hf O O O Hf O O O O O O Hf O O O O Hf O O Hf O Hf Hf O O O O Hf O Hf O O O O O Hf O Hf Hf O Hf Hf O Hf O Hf O O O Sn Sn O O O O O O O Sn O O O O Sn Ce O O Sn Ce O Sn O", "tags": "100100010010101110101101110110001101111000110010000000101110111110110000222121121221112121122211111112121211212221111122122112111222221221222122111111111111111111111111", "positions_angstrom": [[0.316, 1.008, 9.654], [7.977, 2.748, 6.647], [0.426, 9.484, 7.229], [1.206, 1.132, 12.137], [2.584, 2.646, 5.52], [4.185, 0.449, 5.981], [9.515, 9.741, 5.043], [1.624, 5.945, 9.629], [2.039, 4.202, 7.546], [7.746, 1.691, 7.843], [3.921, 1.826, 11.837], [6.371, 1.012, 7.386], [1.787, 1.58, 9.216], [0.568, 9.525, 5.603], [7.311, 4.956, 15.391], [5.246, 4.767, 9.437], [3.074, 6.214, 13.241], [9.56, 9.828, 8.017], [7.177, 9.324, 9.96], [1.297, 8.131, 5.106], [10.098, 5.449, 11.797], [5.266, 0.654, 9.797], [8.597, 4.931, 5.406], [8.51, 6.249, 9.848], [7.738, 2.226, 9.345], [10.33, 1.068, 11.234], [0.085, 3.268, 6.018], [6.127, 2.675, 16.381], [5.476, 5.551, 10.836], [8.351, 9.051, 7.262], [9.152, 0.88, 7.847], [5.559, 10.349, 6.639], [1.828, 3.058, 9.92], [2.021, 6.898, 14.237], [2.138, 6.81, 7.281], [2.665, 0.471, 10.077], [9.716, 9.054, 9.406], [4.142, 8.842, 15.373], [2.545, 4.871, 12.43], [9.245, 4.48, 7.989], [2.243, 1.184, 7.672], [7.773, 6.522, 7.357], [8.793, 6.357, 11.459], [4.343, 8.642, 12.049], [9.147, 3.828, 6.481], [1.614, 5.299, 5.223], [5.179, 1.926, 10.803], [8.038, 7.598, 5.02], [1.598, 0.23, 5.27], [6.657, 4.666, 8.616], [1.607, 3.85, 6.027], [4.051, 5.562, 8.539], [10.165, 6.702, 6.386], [6.602, 9.758, 5.499], [7.893, 2.581, 10.917], [1.216, 6.734, 5.946], [3.309, 9.872, 12.397], [5.826, 4.045, 13.082], [5.632, 9.625, 9.476], [2.69, 1.112, 6.102], [6.497, 4.966, 12.014], [3.467, 7.286, 12.026], [8.659, 9.165, 10.671], [4.594, 8.728, 10.374], [2.753, 0.713, 11.736], [8.066, 5.465, 8.537], [4.882, 3.22, 9.835], [6.614, 1.837, 11.583], [8.619, 6.443, 5.984], [5.19, 9.317, 7.871], [2.451, 5.576, 8.294], [8.099, 9.102, 5.65], [5.574, 3.946, 22.163], [4.104, 7.446, 23.55], [2.809, 2.199, 23.925], [1.758, 7.609, 18.166], [5.251, 9.196, 23.976], [6.948, 5.674, 20.356], [1.736, 2.071, 20.302], [8.104, 3.948, 21.973], [1.694, 5.484, 16.686], [6.691, 5.696, 22.454], [1.44, 2.199, 22.45], [4.266, 9.135, 20.124], [6.844, 4.059, 18.376], [9.527, 5.63, 20.116], [1.441, 9.198, 22.448], [5.652, 2.14, 18.481], [0.002, 2.196, 23.977], [0.243, 9.174, 18.341], [4.632, 0.369, 18.297], [2.81, 9.201, 23.923], [2.808, 5.702, 23.924], [4.104, 0.446, 23.553], [8.329, 4.02, 19.857], [1.521, 3.895, 18.646], [3.09, 3.795, 19.899], [1.109, 8.73, 11.219], [4.016, 3.404, 18.047], [3.645, 3.439, 15.012], [3.134, 0.352, 19.855], [2.854, 7.448, 21.966], [1.739, 0.275, 18.399], [5.249, 5.695, 23.975], [9.438, 4.245, 17.929], [8.058, 5.699, 23.929], [9.062, 1.974, 16.186], [2.587, 3.664, 16.615], [0.324, 3.949, 22.164], [6.963, 9.348, 20.223], [0.325, 7.448, 22.163], [0.002, 9.198, 23.976], [9.355, 7.448, 23.556], [5.682, 8.799, 12.882], [7.245, 0.762, 18.16], [3.011, 7.524, 19.821], [9.734, 7.313, 18.292], [0.48, 5.741, 18.522], [4.103, 3.945, 23.554], [8.104, 0.448, 21.971], [6.918, 7.383, 18.491], [8.06, 2.2, 23.93], [8.106, 7.447, 21.971], [8.376, 0.561, 19.87], [1.67, 5.859, 20.256], [6.692, 2.198, 22.455], [8.964, 7.955, 11.644], [1.725, 9.126, 20.345], [9.499, 2.357, 19.95], [2.854, 0.448, 21.967], [5.576, 0.448, 22.163], [9.357, 0.446, 23.554], [0.325, 0.448, 22.159], [1.439, 5.699, 22.45], [8.408, 7.397, 19.857], [5.251, 2.197, 23.98], [6.692, 9.197, 22.453], [0.571, 1.991, 18.477], [5.578, 7.447, 22.162], [9.354, 3.947, 23.557], [8.06, 9.2, 23.928], [5.652, 5.826, 18.498], [2.852, 3.948, 21.969], [0.001, 5.698, 23.978], [6.931, 2.196, 20.27], [5.919, 9.389, 14.827], [5.734, 9.164, 18.562], [4.378, 6.022, 14.173], [9.72, 0.502, 18.344], [7.475, 0.004, 14.561], [6.655, 9.269, 16.703], [7.519, 6.146, 12.441], [9.155, 10.49, 11.454], [1.291, 2.273, 16.639], [5.407, 4.32, 15.069], [9.866, 9.348, 16.538], [9.459, 2.436, 11.429], [4.175, 5.603, 19.818], [4.771, 5.536, 16.678], [1.204, 4.612, 11.089], [1.988, 8.477, 9.698], [7.606, 4.126, 11.111], [4.394, 7.612, 18.144], [8.014, 3.571, 16.574], [3.129, 7.117, 16.122], [4.279, 2.139, 20.126], [8.363, 0.122, 16.409], [9.455, 9.187, 19.973]]}, "structure_after_r2SCAN": {"cell_angstrom": [10.5, 10.5, 29.0], "elements": "O O O O O O O O O Si O O Si Si O Si Si Si O O O O O O O Si O O O O O Si O O O O O O O O O O Si Si Si O Si O O O Si O O O Si Si O O Si Si Si O Si O Si Si O O Si O Si Si O Hf O O O O O O O Hf Hf O O O Hf Hf O Hf O O O Hf Hf O Hf O O O Hf O O O O O O Hf O O O O Hf O O Hf O Hf Hf O O O O Hf O Hf O O O O O Hf O Hf Hf O Hf Hf O Hf O Hf O O O Sn Sn O O O O O O O Sn O O O O Sn Ce O O Sn Ce O Sn O", "tags": "100100010010101110101101110110001101111000110010000000101110111110110000222121121221112121122211111112121211212221111122122112111222221221222122111111111111111111111111", "positions_angstrom": [[0.3, 0.87, 9.64], [7.977, 2.748, 6.647], [0.426, 9.484, 7.229], [1.205, 1.118, 12.101], [2.584, 2.646, 5.52], [4.185, 0.449, 5.981], [9.515, 9.741, 5.043], [1.546, 5.874, 9.602], [2.039, 4.202, 7.546], [7.746, 1.691, 7.843], [3.92, 1.764, 11.847], [6.371, 1.012, 7.386], [1.751, 1.483, 9.201], [0.568, 9.525, 5.603], [6.846, 4.954, 15.291], [5.243, 4.762, 9.444], [2.887, 6.082, 13.039], [9.56, 9.828, 8.017], [7.121, 9.323, 9.947], [1.297, 8.131, 5.106], [10.072, 5.497, 11.755], [5.22, 0.636, 9.807], [8.597, 4.931, 5.406], [8.47, 6.239, 9.86], [7.74, 2.248, 9.33], [10.321, 1.012, 11.223], [0.085, 3.268, 6.018], [5.636, 2.627, 16.121], [5.48, 5.566, 10.824], [8.351, 9.051, 7.262], [9.152, 0.88, 7.847], [5.559, 10.349, 6.639], [1.725, 2.98, 9.83], [1.733, 6.671, 13.952], [2.138, 6.81, 7.281], [2.649, 0.412, 10.065], [9.656, 9.023, 9.408], [3.767, 8.731, 15.112], [2.51, 4.744, 12.149], [9.245, 4.48, 7.989], [2.243, 1.184, 7.672], [7.773, 6.522, 7.357], [8.705, 6.343, 11.488], [4.259, 8.495, 11.948], [9.147, 3.828, 6.481], [1.614, 5.299, 5.223], [5.183, 1.913, 10.826], [8.038, 7.598, 5.02], [1.598, 0.23, 5.27], [6.657, 4.666, 8.616], [1.607, 3.85, 6.027], [4.051, 5.562, 8.539], [10.165, 6.702, 6.386], [6.602, 9.758, 5.499], [7.897, 2.562, 10.911], [1.216, 6.734, 5.946], [3.263, 9.767, 12.279], [5.668, 3.908, 12.961], [5.578, 9.61, 9.474], [2.69, 1.112, 6.102], [6.428, 4.914, 12.035], [3.201, 7.247, 11.809], [8.584, 9.166, 10.672], [4.549, 8.652, 10.303], [2.746, 0.67, 11.714], [8.066, 5.465, 8.537], [4.893, 3.21, 9.853], [6.641, 1.771, 11.557], [8.619, 6.443, 5.984], [5.19, 9.317, 7.871], [2.451, 5.576, 8.294], [8.099, 9.102, 5.65], [5.06, 3.875, 21.935], [3.59, 7.375, 23.322], [2.294, 2.128, 23.697], [1.301, 7.547, 17.91], [4.736, 9.125, 23.748], [6.44, 5.582, 20.116], [1.26, 2.007, 20.066], [7.589, 3.876, 21.745], [1.184, 5.433, 16.45], [6.176, 5.625, 22.226], [0.925, 2.128, 22.222], [3.758, 9.056, 19.918], [6.371, 3.974, 18.146], [9.02, 5.549, 19.863], [0.927, 9.127, 22.22], [5.17, 2.072, 18.255], [-0.512, 2.125, 23.749], [-0.196, 9.108, 18.194], [4.192, 0.279, 18.087], [2.295, 9.13, 23.695], [2.293, 5.631, 23.696], [3.59, 0.375, 23.325], [7.837, 3.928, 19.656], [1.057, 3.842, 18.417], [2.609, 3.709, 19.687], [0.834, 8.949, 11.462], [3.522, 3.308, 17.809], [3.154, 3.486, 14.735], [2.66, 0.295, 19.649], [2.34, 7.377, 21.738], [1.276, 0.222, 18.181], [4.734, 5.624, 23.748], [8.981, 4.095, 17.715], [7.544, 5.628, 23.701], [8.562, 1.949, 15.756], [2.106, 3.627, 16.38], [-0.19, 3.877, 21.936], [6.469, 9.317, 19.97], [-0.189, 7.377, 21.935], [-0.512, 9.127, 23.748], [8.84, 7.376, 23.328], [5.56, 8.485, 12.817], [6.834, 0.851, 17.885], [2.502, 7.44, 19.617], [9.27, 7.268, 18.086], [-0.011, 5.662, 18.287], [3.588, 3.874, 23.326], [7.59, 0.376, 21.743], [6.431, 7.284, 18.291], [7.546, 2.128, 23.702], [7.591, 7.375, 21.743], [7.887, 0.513, 19.647], [1.15, 5.814, 20.011], [6.177, 2.127, 22.228], [8.836, 7.949, 11.647], [1.197, 9.04, 20.084], [9.029, 2.27, 19.742], [2.339, 0.377, 21.739], [5.062, 0.377, 21.936], [8.842, 0.375, 23.326], [-0.189, 0.376, 21.932], [0.925, 5.628, 22.222], [7.928, 7.319, 19.643], [4.736, 2.126, 23.752], [6.178, 9.126, 22.225], [0.11, 1.952, 18.265], [5.064, 7.376, 21.934], [8.84, 3.876, 23.329], [7.545, 9.129, 23.7], [5.175, 5.727, 18.311], [2.337, 3.877, 21.741], [-0.513, 5.627, 23.75], [6.44, 2.129, 20.043], [5.599, 9.195, 14.745], [5.228, 9.054, 18.387], [4.244, 5.989, 13.872], [9.246, 0.452, 18.072], [7.081, -0.132, 14.396], [6.278, 9.207, 16.612], [7.464, 6.076, 12.489], [9.069, 10.516, 11.427], [0.81, 2.234, 16.411], [4.977, 4.252, 14.899], [9.466, 9.306, 16.317], [9.507, 2.442, 11.338], [3.666, 5.521, 19.585], [4.229, 5.46, 16.473], [1.024, 4.455, 10.997], [1.791, 8.355, 10.096], [7.582, 4.095, 11.142], [3.919, 7.521, 17.943], [7.54, 3.484, 16.369], [2.668, 7.054, 15.96], [3.804, 2.068, 19.901], [7.968, 0.117, 16.231], [8.952, 9.147, 19.74]]}, "run_times": ["melt and quench of 2 cells with the learned potential PET-MAD, 64 runs (168 atoms): 2,030 to 7,468 s each on 4 vCPUs (AMD EPYC, Intel Xeon).", "r²SCAN relaxation, 128 runs (168 atoms): 374 to 7,427 s each on 16 vCPUs (AMD EPYC, Intel Xeon).", "HSE06 single point, 3 runs (168 atoms): 549 to 1,929 s each on 16 vCPUs (AMD EPYC, Intel Xeon)."]}